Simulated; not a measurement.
{"series": "B on Cd's site in different crystals", "what_changes": "the host, in order of its band gap", "about": "These values are gathered from the members' own records, and the series may have further members that aren't given here. A pair of members is compared in the methods that have both. The methods disagree on it if two put it in opposite orders, each by more than any stated margin, and it's otherwise too close to tell if one is within that margin. Signs are counted likewise. A percentage is null where the mean size is within the margin. Agreement between methods doesn't show that they're right.", "quantities": [{"quantity": "the donor level, at which it stops being positive, in eV below the conduction-band bottom", "methods_and_checks": ["Each member is one guest atom in a supercell at one k-point, corrected for the cell's size, and usually by a larger cell in r²SCAN, which in narrow gaps has four. With VASP its structures were searched for in PBEsol and relaxed in r²SCAN, with rVV10 where that is named. The hybrids HSE06 and DD-RSH-CAM, in our DFT code, start mainly from those and from each other's, and r²SCAN's levels are set against HSE06's band edges, so the three aren't independent. Spin–orbit coupling is left out. Where an element has several sites, members may be on different ones. A value that isn't settled is left out, and the members' own records have further doubts. On 104 measured levels r²SCAN was 14% of the gap off on average, which passed our mark. It missed on 3d metals on a site and in Ge. On 105 measured levels HSE06 was 13% of the gap off on average, which passed our mark. It missed on 3d metals on a site, on interstitials and in Ge. On 98 measured levels DD-RSH-CAM was 16% of the gap off on average, which passed our mark. It missed on 3d metals on a site, on interstitials, in Ge, on single acceptors, on interstitial hydrogen and on 3d metals. The tests of the method as it's run here weren't blind: the calculation, and our rules for which values count, were refined after results on those cases had been seen, though nothing was fitted to them. In earlier blind tests against measurement, all three passed our mark on hydrogen and missed it on single donors, and r²SCAN passed it on 3d metals and missed it on single acceptors. A level in the gap is never negative, so the tally of signs says nothing here."], "members": [{"member": "CdSe (P6_3mc)", "note": "A hydrogen-like model gives it in each method.", "r²SCAN+rVV10": 0.02, "HSE06": 0.02, "DD-RSH-CAM": 0.02}, {"member": "CdTe (F-43m)", "note": "A hydrogen-like model gives it in each method.", "r²SCAN+rVV10": 0.01, "HSE06": 0.01, "DD-RSH-CAM": 0.01}, {"member": "CdS (F-43m)", "note": "A hydrogen-like model gives it in each method.", "r²SCAN": 0.03, "HSE06": 0.03, "DD-RSH-CAM": 0.03}, {"member": "CdS (P6_3mc)", "note": "A hydrogen-like model gives it in each method.", "r²SCAN+rVV10": 0.03, "HSE06": 0.03, "DD-RSH-CAM": 0.03}, {"member": "Mg3CdTe4 (P-43m)", "note": "It is (+1/−1) in HSE06 and DD-RSH-CAM. It isn't settled in r²SCAN+rVV10.", "HSE06": 0.43, "DD-RSH-CAM": 0.71}], "agreement": {"margin": 0.05, "all methods": {"on_each_member's_sign": {"agree": 1, "disagree": 0, "too_close_to_tell": 4}, "on_each_pair's_order": {"agree": 4, "disagree": 0, "too_close_to_tell": 6}}, "DD-RSH-CAM against HSE06": {"on_each_member's_sign": {"agree": 1, "disagree": 0, "too_close_to_tell": 4}, "on_each_pair's_order": {"agree": 4, "disagree": 0, "too_close_to_tell": 6}, "mean_difference": 0.056, "mean_absolute_difference_as_percent_of_the_mean_size": 53.8, "mean_absolute_difference_in_changes_between_members_as_percent_of_their_mean_size": 65.9}, "r²SCAN+rVV10 against HSE06": {"on_each_member's_sign": {"agree": 0, "disagree": 0, "too_close_to_tell": 3}, "on_each_pair's_order": {"agree": 0, "disagree": 0, "too_close_to_tell": 3}, "mean_difference": 0.0, "mean_absolute_difference_as_percent_of_the_mean_size": null, "mean_absolute_difference_in_changes_between_members_as_percent_of_their_mean_size": null}}}, {"quantity": "formation energy from the elements at 0 K, with the Fermi level in mid-gap, in eV", "methods_and_checks": ["The guest comes from its element at 0 K, and any atom that it replaces returns to its own, so no compound limits their chemical potentials. The Fermi level is in the middle of HSE06's gap, and each method has its own lowest charge there. The elements have r²SCAN's structures and magnetic orders in each method, but for weak moments and moves worth under 0.05 eV, and any change that r²SCAN found in a larger supercell is added in each. Unless it's noted otherwise, the r²SCAN and rev-vdW-DF2 values are VASP's, shifted by our DFT code's difference from it on single points in r²SCAN. The HSE06 value comes from the same code and supercells as its levels, with no dispersion forces. The rev-vdW-DF2 value comes from single points in VASP on r²SCAN's structures and spins, at each charge within 0.5 eV of the lowest in r²SCAN. HSE06's and rev-vdW-DF2's formation energies haven't been checked against measurements."], "members": [{"member": "CdSe (P6_3mc)", "r²SCAN+rVV10": 2.14, "HSE06": 2.04, "rev-vdW-DF2": 1.65}, {"member": "CdTe (F-43m)", "r²SCAN+rVV10": 2.93, "HSE06": 2.93, "rev-vdW-DF2": 2.52}, {"member": "CdS (F-43m)", "r²SCAN": 1.71, "HSE06": 1.67, "rev-vdW-DF2": 1.33}, {"member": "CdS (P6_3mc)", "r²SCAN+rVV10": 1.61, "HSE06": 1.52, "rev-vdW-DF2": 1.19}, {"member": "Mg3CdTe4 (P-43m)", "HSE06": 3.22}], "agreement": {"margin": 0.1, "all methods": {"on_each_member's_sign": {"agree": 4, "disagree": 0}, "on_each_pair's_order": {"agree": 6, "disagree": 0}}, "rev-vdW-DF2 against HSE06": {"on_each_member's_sign": {"agree": 4, "disagree": 0}, "on_each_pair's_order": {"agree": 6, "disagree": 0}, "mean_difference": -0.368, "mean_absolute_difference_as_percent_of_the_mean_size": 18.0, "mean_absolute_difference_in_changes_between_members_as_percent_of_their_mean_size": 6.3}, "r²SCAN+rVV10 against HSE06": {"on_each_member's_sign": {"agree": 3, "disagree": 0}, "on_each_pair's_order": {"agree": 3, "disagree": 0}, "mean_difference": 0.0633, "mean_absolute_difference_as_percent_of_the_mean_size": 2.9, "mean_absolute_difference_in_changes_between_members_as_percent_of_their_mean_size": 7.1}}}]}